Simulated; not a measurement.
{"formula": "Y3Ru2Ag", "space_group": "P4/mmm", "property": "Mössbauer parameters", "of": {"nucleus": "99Ru"}, "method": {"name": "r²SCAN", "program": "dft", "known_error": "In our tests its isomer shifts missed 11 measured ones by 0.06 mm/s on average, of a range of 1.9."}, "notes": ["The parameters are for atoms at rest. Velocities are for the γ ray of 89.4 keV. The coupling is eQVzz, for the excited level's tabulated quadrupole moment Q of +231 mb (Stone, IAEA, INDC(NDS)-0833, 2021).", "The isomer shift is against Ru metal, from the density at the nucleus by a straight line that is fitted to the measured shifts of 11 sites. Four of those are complex ions, which we calculated in salts of our own choice. We haven't compared this nucleus's calculated couplings with measured ones."], "values": {"sites": {"Ru": {"isomer_shift_mm_per_s": -0.11, "quadrupole_coupling_mm_per_s": 0.26, "Vzz_1e21_V_per_m2": 3.33, "asymmetry": 0, "Vzz_axis": "along c"}}}, "structure": {"cell": {"a": 3.417, "c": 10.797}, "sites": [["Y", "1a", 0, 0, 0], ["Y", "2g", 0, 0, 0.3099], ["Ru", "2h", 0.5, 0.5, 0.1628], ["Ag", "1d", 0.5, 0.5, 0.5]], "relaxed_in": "r²SCAN", "starting_structure": "a calculated one from the Alexandria database"}, "ground_state": {"method": "r²SCAN", "program": "dft", "energy_above_hull_meV_per_atom": 0, "magnetic_order": "none"}, "notes_on_the_results": {"notes": ["By Löwdin's projections, Ru's d orbitals hold 7.56 electrons, and dxy + dx²−y² − (dxz + dyz)/2 − dz² is −0.07, with z along the axis of Vzz. These counts move charge from anions to cations, so they compare only between sites with like neighbours, and to about 0.03 electron. A positive imbalance makes Vzz more positive, but uneven p orbitals, which aren't counted, often outweigh it."]}, "run_times": {"this_property": ["r²SCAN single point with electric field gradients (6 atoms, 3,240 k-points): 11 s on 16 vCPUs (AMD EPYC).", "r²SCAN single point with electric field gradients (6 atoms, 1,452 k-points): 21 s on 4 vCPUs (AMD EPYC).", "r²SCAN single point (6 atoms, 726 k-points): 14 s on 4 vCPUs (AMD EPYC).", "Together these used 5.3 vCPU-minutes."]}}